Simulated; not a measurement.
{"formula": "La2NiSi", "space_group": "R3m", "property": "Bader charges", "method": {"name": "r²SCAN, with Bader's analysis of the density", "program": "our DFT code", "known_error": "In our tests on over 100 crystals, our DFT code's and VASP's mean charges of an element differed by 0.01 e in the median, and by about 0.3 e at most, in perchlorates, where our DFT code's match a calculation with all the electrons."}, "notes": ["Sites are numbered by element in the order of the structure's list, and are given only where an element's atoms differ by 0.05 e or more.", "A Bader charge is not an oxidation state: in a salt it's usually smaller, and in an alloy it also counts how the atoms share the space.", "Our own script averages the atoms' charges, and gives any maximum of the density on a bond between two like atoms of a non-metal or metalloid to those atoms.", "Electrons between the atoms, as in an electride, count as an atom's unless the density has a maximum there.", "The remaining notes are on the crystal's structure and ground state.", "r²SCAN can give a metal moments that are too large, or that the real one lacks, and can choose the wrong order."], "caution": "The crystal's structure or ground state is in some doubt; see the notes after the results.", "values": {"mean_charges_e": {"La": 0.98, "Ni": -0.93, "Si": -1.01}, "charges_of_unlike_sites_e": {"La1": 1.03, "La2": 0.93}, "mean_basin_volumes_Å3": {"La": 35.4, "Ni": 19.5, "Si": 22.5}}, "structure": {"cell": {"a": 4.146, "c": 22.766}, "sites": [["La", "3a", 0, 0, 0], ["La", "3a", 0, 0, 0.1668], ["Ni", "3a", 0, 0, 0.4127], ["Si", "3a", 0, 0, 0.7533]], "relaxed_in": "r²SCAN", "starting_structure": "a calculated one from the Alexandria database"}, "ground_state": {"method": "r²SCAN", "program": "our DFT code", "energy_above_hull_meV_per_atom": 28, "magnetic_order": "ferrimagnetic", "kind_of_order_is_decided_in_this_method": false}, "notes_on_the_results": {"notes": ["The remaining notes are on the crystal's structure and ground state.", "The crystal's relaxation moved far from the starting structure.", "The magnetic order is undecided, since a rougher run with opposed spins, which are slight within the atomic spheres, ended near or below parallel spins and wasn't followed up."]}, "run_times": {"this_property": ["Our DFT code, r²SCAN single point with Bader charges (4 atoms, 2,048 k-points, spin-polarised): 6.6 min on 16 vCPUs (Intel Xeon)."]}}